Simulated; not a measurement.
{"material": "amorphous Si₀.₉Nb₀.₁O₂.₀₅ on GaN", "family": "amorphous insulators on GaN and silicon carbide", "design": {"channel": "GaN", "host": "Si", "guest": "Nb", "share": 0.1, "nitrogen": 0}, "what": "one cell of amorphous Si₀.₉Nb₀.₁O₂.₀₅", "formula": "Nb4O76Si33", "method": "Quenched from the melt with the learned potential PET-MAD, which also gave the vibrations, and relaxed with its cell in r²SCAN (our DFT code). The gap with vibrations is from one snapshot, so its difference from the gap at rest is noisy. A gap is at Γ. It passes over one filled level for every 20 anions, and up to as many empty ones that are spread over fewer than ten atoms. The optical permittivity is from r²SCAN in VASP.", "check_against_measurements": {"summary": "Barriers for holes were compared with 18 photoemission values from three groups, mostly of simple oxides on GaN. A change of insulator within one group's values was 0.63 eV off, against 1.03 eV for predicting no change, but among the metal oxides alone it was hardly better than predicting no change. Barriers for electrons failed the same check (1.6 eV off, no better than no change), and oxynitrides, the interface's own dipole and the other properties are unchecked.", "properties": {"barrier for holes": {"bar": "missed, with an error in a change of 0.63 eV, where 0.5 was allowed and predicting no change gives 1.03", "least_change_taken_as_resolved": "0.65 eV"}}, "failed": {"barrier for electrons": "an error in a change of 1.63 eV, against a bar of 0.50 and 1.60 for predicting no change"}}, "known_limit": "Against 12 measured cases on GaN and SiC, ten of this method's conduction edges were within about 0.8 eV, as often high as low. MgO's was about 3 eV too low, and that of an oxide of Al and Ti 1.5 eV too high. So a change in the barrier for electrons between insulators was no better than predicting none.", "caveats": ["By our own rule, a cell is partly crystallised if its cations' strongest Bragg peak is over half a perfect crystal's. Glassy ones have 0.15 to 0.4 of it, and some lie between.", "The hybrid's gaps of these glasses can miss those of real films by about 2 eV either way. Silica's is 9.9 eV against a measured 8.9 (Afanas'ev and Stesmans, 2000), and MgO's barriers on GaN are 2.3 eV for holes and 0.1 for electrons, against a measured 1.2 and 2.8 (Supardan and colleagues, 2019)."], "quench_ps": 13.8, "partly_crystallised": false, "density_g_cm3": 2.323, "optical_permittivity_zz": 2.188, "gap_ev": {"r2scan": 4.96, "hse06": 6.144, "dielectric_dependent_pbe0": 9.01, "dielectric_dependent_pbe0_with_vibrations": 8.777}, "cations": {"Nb": {"anions_around": 5.25, "median_bond_angstrom": 1.929}, "Si": {"anions_around": 4.0, "median_bond_angstrom": 1.62}}, "largest_force_left_ev_angstrom": 0.032, "structure_from_learned_potential": {"lattice_angstrom": [[12.165, 0.0, 0.0], [0.0, 12.165, 0.0], [0.0, 0.0, 12.165]], "sites_fractional": [["O", 0.2525, 0.885, 0.4501], ["O", 0.8798, 0.3796, 0.5455], ["O", 0.5618, 0.6582, 0.6769], ["O", 0.2934, 0.3273, 0.7947], ["Si", 0.8972, 0.7939, 0.9], ["Si", 0.5963, 0.1042, 0.5543], ["Si", 0.6131, 0.5452, 0.6289], ["Si", 0.318, 0.173, 0.2938], ["O", 0.4153, 0.4181, 0.373], ["O", 0.7756, 0.1075, 0.8162], ["O", 0.7368, 0.525, 0.8633], ["Si", 0.561, 0.9331, 0.0716], ["O", 0.395, 0.9087, 0.6135], ["O", 0.65, 0.6058, 0.0548], ["O", 0.6029, 0.374, 0.9296], ["Si", 0.0407, 0.1919, 0.8527], ["Si", 0.2599, 0.6394, 0.7207], ["O", 0.0624, 0.7136, 0.1281], ["O", 0.8645, 0.1909, 0.6401], ["Si", 0.2726, 0.2595, 0.9073], ["O", 0.1229, 0.9181, 0.1477], ["Si", 0.7773, 0.0958, 0.366], ["O", 0.3311, 0.9068, 0.2421], ["Si", 0.3767, 0.3361, 0.1127], ["O", 0.918, 0.8785, 0.1867], ["O", 0.2238, 0.7226, 0.624], ["Si", 0.2901, 0.3908, 0.678], ["O", 0.4271, 0.0982, 0.2749], ["O", 0.2401, 0.5951, 0.1772], ["O", 0.5593, 0.1663, 0.9135], ["O", 0.7504, 0.321, 0.7789], ["O", 0.5364, 0.6582, 0.8889], ["O", 0.4319, 0.6233, 0.2856], ["Si", 0.8685, 0.51, 0.5723], ["O", 0.1437, 0.6176, 0.7808], ["O", 0.5935, 0.985, 0.6151], ["O", 0.0617, 0.4141, 0.0725], ["O", 0.4657, 0.987, 0.9947], ["O", 0.9528, 0.284, 0.8959], ["Si", 0.9186, 0.887, 0.3216], ["Si", 0.4427, 0.9662, 0.282], ["Si", 0.4569, 0.0827, 0.9016], ["O", 0.0406, 0.9284, 0.3575], ["O", 0.4031, 0.4589, 0.1495], ["O", 0.9912, 0.8412, 0.9822], ["O", 0.8895, 0.5688, 0.4552], ["O", 0.3215, 0.2313, 0.4107], ["O", 0.5515, 0.5304, 0.5131], ["Si", 0.5897, 0.2624, 0.0003], ["O", 0.8178, 0.7039, 0.9595], ["Si", 0.133, 0.2392, 0.6137], ["Si", 0.9696, 0.6552, 0.3978], ["O", 0.2596, 0.5729, 0.4463], ["O", 0.0588, 0.6998, 0.4865], ["O", 0.9866, 0.0711, 0.8637], ["O", 0.4933, 0.2756, 0.0898], ["O", 0.4316, 0.6596, 0.0775], ["Si", 0.0101, 0.6099, 0.7731], ["Nb", 0.957, 0.4194, 0.9799], ["O", 0.9578, 0.5542, 0.663], ["Si", 0.374, 0.585, 0.1717], ["Si", 0.7601, 0.5844, 0.9823], ["O", 0.0772, 0.2018, 0.7266], ["Si", 0.9078, 0.25, 0.5286], ["O", 0.8974, 0.7612, 0.3607], ["O", 0.3113, 0.5215, 0.6826], ["O", 0.6627, 0.0975, 0.4375], ["Si", 0.8605, 0.0391, 0.8942], ["O", 0.2132, 0.087, 0.2954], ["O", 0.6539, 0.1863, 0.6422], ["O", 0.8532, 0.1925, 0.4204], ["Si", 0.6686, 0.4171, 0.8222], ["Si", 0.4947, 0.9431, 0.6945], ["O", 0.5278, 0.8411, 0.7716], ["O", 0.9855, 0.5276, 0.8746], ["Nb", 0.2137, 0.715, 0.4708], ["O", 0.5381, 0.927, 0.202], ["O", 0.4695, 0.1449, 0.5397], ["O", 0.0398, 0.2306, 0.5191], ["O", 0.8363, 0.4968, 0.0488], ["Si", 0.5479, 0.6836, 0.018], ["Si", 0.4947, 0.7128, 0.7771], ["O", 0.3614, 0.6995, 0.7808], ["Nb", 0.4219, 0.5483, 0.4228], ["Si", 0.7599, 0.2005, 0.7218], ["Si", 0.359, 0.2185, 0.5361], ["O", 0.041, 0.595, 0.3001], ["O", 0.9544, 0.7297, 0.7969], ["O", 0.7458, 0.5435, 0.612], ["O", 0.4559, 0.0384, 0.7772], ["Si", 0.7481, 0.108, 0.1012], ["O", 0.3886, 0.7344, 0.4783], ["O", 0.1696, 0.3679, 0.6247], ["Si", 0.1331, 0.6574, 0.2247], ["O", 0.765, 0.1168, 0.2337], ["O", 0.3073, 0.2629, 0.1988], ["O", 0.3452, 0.1497, 0.9185], ["O", 0.4666, 0.9308, 0.4083], ["Nb", 0.1841, 0.9351, 0.2901], ["O", 0.1493, 0.2151, 0.9245], ["O", 0.5841, 0.8101, 0.0318], ["O", 0.8355, 0.9089, 0.8686], ["O", 0.8529, 0.0778, 0.0235], ["Si", 0.0209, 0.8389, 0.1097], ["O", 0.5882, 0.4513, 0.7218], ["O", 0.6664, 0.0108, 0.0644], ["Si", 0.3828, 0.8665, 0.489], ["O", 0.7022, 0.2278, 0.0626], ["O", 0.2464, 0.169, 0.5939], ["O", 0.3815, 0.336, 0.5969], ["O", 0.3051, 0.3451, 0.002], ["O", 0.181, 0.7545, 0.3059], ["O", 0.8305, 0.9726, 0.3722]]}, "structure_after_r2scan": {"lattice_angstrom": [[12.223, 0.163, 0.079], [0.163, 12.022, -0.139], [0.079, -0.139, 12.235]], "sites_fractional": [["O", 0.2529, 0.8896, 0.4492], ["O", 0.8786, 0.3762, 0.5478], ["O", 0.5519, 0.6541, 0.6733], ["O", 0.2839, 0.3383, 0.7991], ["Si", 0.8955, 0.7941, 0.9057], ["Si", 0.5969, 0.1006, 0.5575], ["Si", 0.6115, 0.5403, 0.6274], ["Si", 0.3166, 0.1764, 0.2934], ["O", 0.4224, 0.414, 0.3635], ["O", 0.7803, 0.1084, 0.8188], ["O", 0.739, 0.5247, 0.8657], ["Si", 0.5614, 0.9369, 0.0663], ["O", 0.3962, 0.9124, 0.609], ["O", 0.6469, 0.6087, 0.0531], ["O", 0.6025, 0.3775, 0.9315], ["Si", 0.0416, 0.1907, 0.8545], ["Si", 0.2555, 0.6448, 0.7181], ["O", 0.0673, 0.7075, 0.1299], ["O", 0.8624, 0.1843, 0.6378], ["Si", 0.2692, 0.2657, 0.908], ["O", 0.1224, 0.9149, 0.1501], ["Si", 0.7756, 0.0959, 0.3671], ["O", 0.3298, 0.9039, 0.2405], ["Si", 0.3742, 0.3372, 0.1121], ["O", 0.9198, 0.873, 0.1903], ["O", 0.2273, 0.7304, 0.6225], ["Si", 0.2826, 0.3919, 0.6793], ["O", 0.4245, 0.0981, 0.2683], ["O", 0.2475, 0.5934, 0.1797], ["O", 0.5657, 0.1676, 0.9067], ["O", 0.7518, 0.32, 0.7795], ["O", 0.5306, 0.6546, 0.8861], ["O", 0.4393, 0.6218, 0.2845], ["Si", 0.868, 0.5091, 0.5728], ["O", 0.1382, 0.6248, 0.7742], ["O", 0.5953, 0.9779, 0.6118], ["O", 0.0639, 0.4195, 0.072], ["O", 0.4682, 0.996, 0.992], ["O", 0.9528, 0.2857, 0.8983], ["Si", 0.9212, 0.8848, 0.324], ["Si", 0.4403, 0.9645, 0.2766], ["Si", 0.4614, 0.0883, 0.8968], ["O", 0.0399, 0.9321, 0.3586], ["O", 0.4123, 0.4599, 0.1424], ["O", 0.9923, 0.8352, 0.9858], ["O", 0.896, 0.566, 0.4577], ["O", 0.3226, 0.2307, 0.4132], ["O", 0.552, 0.5181, 0.5129], ["Si", 0.5889, 0.2637, 0.9978], ["O", 0.816, 0.7064, 0.9644], ["Si", 0.1308, 0.2343, 0.6153], ["Si", 0.9768, 0.6513, 0.4024], ["O", 0.2676, 0.573, 0.4451], ["O", 0.0649, 0.6954, 0.4902], ["O", 0.9891, 0.0697, 0.8689], ["O", 0.4867, 0.2687, 0.082], ["O", 0.4321, 0.6666, 0.0791], ["Si", 0.0066, 0.6102, 0.7722], ["Nb", 0.96, 0.4243, 0.9809], ["O", 0.9542, 0.5518, 0.6647], ["Si", 0.3809, 0.5871, 0.1708], ["Si", 0.7599, 0.5869, 0.9843], ["O", 0.0757, 0.1981, 0.7278], ["Si", 0.9074, 0.2446, 0.5296], ["O", 0.9053, 0.7595, 0.3659], ["O", 0.3046, 0.5232, 0.6778], ["O", 0.663, 0.0989, 0.4408], ["Si", 0.863, 0.0421, 0.8991], ["O", 0.2123, 0.0913, 0.2939], ["O", 0.6522, 0.1801, 0.6492], ["O", 0.8537, 0.1899, 0.4205], ["Si", 0.6693, 0.4183, 0.8245], ["Si", 0.4949, 0.9411, 0.6906], ["O", 0.521, 0.839, 0.7695], ["O", 0.9891, 0.5293, 0.8744], ["Nb", 0.2176, 0.7179, 0.4701], ["O", 0.5356, 0.9233, 0.1949], ["O", 0.47, 0.1415, 0.542], ["O", 0.0393, 0.2226, 0.5215], ["O", 0.8373, 0.5017, 0.0518], ["Si", 0.5452, 0.6863, 0.0135], ["Si", 0.4875, 0.7106, 0.7765], ["O", 0.3549, 0.7001, 0.7834], ["Nb", 0.4277, 0.5443, 0.4186], ["Si", 0.7602, 0.1969, 0.7229], ["Si", 0.3576, 0.2143, 0.5376], ["O", 0.0492, 0.5903, 0.3026], ["O", 0.9472, 0.7306, 0.7977], ["O", 0.7436, 0.5452, 0.6093], ["O", 0.4593, 0.0414, 0.7731], ["Si", 0.7454, 0.1107, 0.1048], ["O", 0.3911, 0.7363, 0.4731], ["O", 0.1643, 0.3649, 0.6266], ["Si", 0.1375, 0.6544, 0.2269], ["O", 0.7604, 0.1188, 0.2367], ["O", 0.3071, 0.2707, 0.2036], ["O", 0.3499, 0.159, 0.9119], ["O", 0.4649, 0.9328, 0.4024], ["Nb", 0.183, 0.9377, 0.2903], ["O", 0.1501, 0.2142, 0.9234], ["O", 0.5829, 0.8134, 0.0189], ["O", 0.8355, 0.9115, 0.8772], ["O", 0.8527, 0.0821, 0.0282], ["Si", 0.0233, 0.8339, 0.112], ["O", 0.591, 0.4509, 0.7237], ["O", 0.667, 0.0123, 0.0658], ["Si", 0.3836, 0.87, 0.4844], ["O", 0.697, 0.2308, 0.0662], ["O", 0.2462, 0.1637, 0.5933], ["O", 0.3765, 0.3326, 0.601], ["O", 0.2965, 0.3487, 0.0076], ["O", 0.1804, 0.7551, 0.308], ["O", 0.8279, 0.9703, 0.3719]]}, "run_times": ["r²SCAN and HSE06 on the channel's crystal in our DFT code (4 atoms): 11 s on 16 vCPUs (Intel Xeon).", "melt, quench and vibrations of the glass with PET-MAD, 6 runs (113 atoms): 2,603 to 3,051 s each on 4 vCPUs (AMD EPYC).", "r²SCAN relaxation of the glass in our DFT code, 6 runs (113 atoms): 96 to 999 s each on 16 vCPUs (AMD EPYC, Intel Xeon).", "levels of the glass in our DFT code, once with HSE06 and twice with dielectric-dependent PBE0, 6 runs (113 atoms): 192 to 512 s each on 16 vCPUs (AMD EPYC, Intel Xeon).", "melt and quench of the insulator on the channel with PET-MAD, 10 runs (296 atoms): 634 to 1,875 s each on 16 vCPUs (AMD EPYC, Intel Xeon).", "r²SCAN relaxation of the stack in our DFT code, 10 runs (386 atoms): 375 to 1,312 s each on 16 vCPUs (AMD EPYC, Intel Xeon)."]}